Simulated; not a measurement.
{"formula": "K2Te3", "space_group": "Pnma", "property": "surface energy and band edges", "of": {"face": "(2 1 0)", "termination": "KTe, with Te at 1.74 Å beneath it as cut"}, "method": {"name": "r²SCAN+rVV10 on a slab, with HSE06 for the band edges that are marked so", "program": "dft", "known_error": "In our tests on ten faces, ionisation energies were on average 0.4 eV off in HSE06 and 0.8 in r²SCAN, and up to 1.1 and 1.7 too low (MgO), and seven faces' affinities 0.3 and 0.4 eV off on average, and up to 0.9 and 1.2; the surface energy is untested."}, "notes": ["The cut breaks 13.6 K–Te (3.49 to 3.90 Å) bonds per nm², for the two new faces together.", "The slab is bare and stoichiometric. A learned potential (PET-OMat) chose its cut and starting positions, from which r²SCAN+rVV10 relaxed it, with its middle held. A reconstruction may have been missed.", "The values leave out spin–orbit coupling.", "The remaining notes are on the crystal's structure and ground state.", "Without spin–orbit coupling, a narrow gap in r²SCAN+rVV10 of a compound of Sb, Te, Hg or Tl can be too wide as well as too narrow."], "caution": "The crystal's structure or ground state is in some doubt; see the notes after the results.", "structure": {"cell": {"a": 15.983, "b": 10.077, "c": 4.569}, "sites": [["K", "8d", 0.1232, 0.0296, 0.2199], ["Te", "4c", 0.0169, 0.25, 0.696], ["Te", "4c", 0.2392, 0.25, 0.7915], ["Te", "4c", 0.3767, 0.25, 0.1882]], "relaxed_in": "r²SCAN+rVV10", "starting_structure": "a measured one from the Crystallography Open Database", "slab": {"atoms": 60, "thickness_A": 18.8, "surface_cell": {"a": 4.57, "b": 25.72, "gamma": 90.0}}}, "values": {"surface_energy_J_per_m2": 0.28, "ionisation_energy_eV": 4.01, "electron_affinity_eV": 3.19, "ionisation_energy_hse06_eV": 4.29, "electron_affinity_hse06_eV": 3.03, "gap_at_face_eV": 0.82, "tensile_surface_stress_averaged_over_directions_N_per_m": 0.4, "outer_atoms_move_out_from_slab_middle_A": {"Te": 0.05, "K": -0.12}}, "ground_state": {"method": "r²SCAN+rVV10", "program": "dft", "energy_above_hull_meV_per_atom": 0, "magnetic_order": "none"}, "notes_on_the_results": {"notes": ["The remaining notes are on the crystal's structure and ground state.", "Learned potentials relaxed some other structures of this formula and put them higher, and DFT didn't calculate them, so one may still be lower."]}, "run_times": {"this_property": ["The learned potential PET-OMat, first guess at the structure, which DFT may not use (20 atoms): 10 s on 4 vCPUs (AMD EPYC).", "The learned potential PET-OMat, screening and relaxations of candidate slabs, 3 runs (at most 128 atoms): from 46 s (1 face) to 7.2 min (14 faces) on 16 vCPUs, summing to 9.0 min.", "r²SCAN+rVV10 relaxation in a fixed cell (60 atoms, 6 k-points, cell with vacuum, 7 steps): 8 s on one H100 GPU.", "r²SCAN+rVV10 relaxation in a fixed cell, 5 runs (cell with vacuum): from 28 s (20 atoms, 15 k-points, 8 steps) to 5.2 min (100 atoms, 6 k-points, 6 steps) on 16 vCPUs, summing to 8.3 min.", "r²SCAN+rVV10 single point, 9 runs: from 9 s (20 atoms, 21 k-points, cell with vacuum) to 4.6 min (100 atoms, 6 k-points, cell with vacuum) on 16 vCPUs, summing to 8.5 min.", "r²SCAN+rVV10 single point, 3 runs (20 atoms): from 35 s (8 k-points, cell with vacuum) to 70 s (54 k-points) on 4 vCPUs (Intel Xeon), summing to 2.8 min.", "r²SCAN+rVV10 single point with band energies, 3 runs (cell with vacuum): from 79 s (60 atoms, 14 k-points, bands at 13 k-points) to 3.0 min (100 atoms, 6 k-points, bands at 9 k-points) on 16 vCPUs, summing to 6.5 min.", "r²SCAN+rVV10 single point with band energies, 2 runs (20 atoms, bands at 1 k-point): 30 s (30 k-points) and 45 s (32 k-points) on 4 vCPUs (Intel Xeon).", "HSE06 single point with band energies (20 atoms, 20 k-points, bands at 4 k-points): 78 s on 32 vCPUs (Intel Xeon).", "HSE06 single point, 3 runs (cell with vacuum): from 66 s (20 atoms, 8 k-points) to 5.0 min (60 atoms, 2 k-points) on 16 vCPUs, summing to 8.6 min.", "Together these used 12 vCPU-hours and 8 s of an H100.", "These runs were for 3 cuts of its faces together."]}}